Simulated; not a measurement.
{"formula": "BaSr2Zn2Si2", "space_group": "R-3m", "property": "optical response and colour of a metal", "method": {"name": "r²SCAN+rVV10", "program": "dft", "known_error": "In our tests on 21 metals, its reflectance near 633 nm missed the measured one by 4 percentage points in the median, but by 19 to 28 in copper, TiN and AuAl₂, and in an earlier test by 38 in VN."}, "notes": ["The spectrum is that of independent particles, without local fields or spin–orbit coupling. The free electrons' damping isn't calculated, but taken as 0.1 eV. The transitions between bands are smeared by 0.1 eV, and their lifetimes, which would smooth peaks and dips, are left out.", "A reflectance is a flat surface's at normal incidence, and the colour is that of its mirror reflection in daylight. They and ε are means over polarisations. The film is free-standing and has that mean ε, and the sunlight is AM1.5G. The sphere is far smaller than the wavelength, and a value for a range is a mean over photon energy.", "These are the figures of the magnetic order that is given, and can change much with that order. The plasma energy and colour can be far off if the moments are false. Local fields would change ε most for light polarised perpendicular to its layers.", "The lowest plasmon is taken as the first energy at which ε₁ rises through zero with an ε₂ under 2, or under 5 if that zero is sharp. The strongest peak of energy loss can lie far higher. Over 8 eV ε₁ often grazes zero, so the plasmon can be many eV wide, and another zero could have counted. Its energy hasn't been tested against measurement."], "caution": "The crystal's structure or ground state is in some doubt; see the notes after the results.", "structure": {"cell": {"a": 4.297, "c": 39.091}, "sites": [["Ba", "3a", 0, 0, 0], ["Sr", "6c", 0, 0, 0.118], ["Zn", "6c", 0, 0, 0.3965], ["Si", "6c", 0, 0, 0.2701]], "relaxed_in": "r²SCAN+rVV10", "starting_structure": "a calculated one from the Alexandria database"}, "values": {"unscreened_plasma_energy_of_free_electrons_eV": 1.84, "least_unscreened_plasma_energy_over_polarisations_eV": 1.52, "polarisation_of_plasmon_and_onset": "across c", "lowest_plasmon_eV": 10.5, "interband_onset_eV": null, "reflectance_percent": {"450 nm": 42, "550 nm": 46, "633 nm": 41, "650 nm": 41}, "permittivity_at_633_nm": {"ε1": 6.8, "ε2": 13}, "interband_ε2": {"0.5 eV": 21, "0.75 eV": 14, "1 eV": 12, "1.25 eV": 12, "1.5 eV": 13, "2 eV": 13, "3 eV": 6.7, "5 eV": 6.1}, "colour_CIELAB": {"L*": 72, "a*": -5, "b*": 3, "C*": 6}, "sunlight_absorbed_by_an_opaque_piece_percent": 58, "daylight_through_a_10_nm_film_percent": 30, "width_of_hyperbolic_range_eV": 0.0, "absorption_of_a_small_sphere_in_water_um2_per_um3": {"400 to 700 nm": 20, "700 to 1350 nm": 6.4}, "mean_interband_ε2_from_800_to_2500_nm": 13}, "ground_state": {"method": "r²SCAN+rVV10", "program": "dft", "energy_above_hull_meV_per_atom": 42, "magnetic_order": "ferromagnetic", "kind_of_order_is_decided_in_this_method": false}, "notes_on_the_results": {"notes": ["The free electrons' plasma energy is 1.84 eV (2.0 across c and 1.5 along c). The plasmon is given for light polarised across c, where the crystal conducts best. That polarisation's ε₁ first rises through zero at 0.64 eV, but with an ε₂ of 16 that is too damped to count as a plasmon. The lowest zero that is sharp, or has little loss, is the plasmon at 10.50 eV.", "Up to 8 eV, the mean ε₂ of the transitions between bands has local peaks of 17 at 2.2 eV and 11 at 3.6 eV. For light polarised across c, the ε₂ of the transitions between bands is already over 1 at 0.3 eV, the lowest energy that is looked at, so no onset is given. A clear window, in which it stays under 1 just above the plasmon, is looked for only where the plasmon lies under 5 eV.", "At 633 nm, depending on the polarisation, it reflects 44% across c and 35% along c, a contrast of 10 points by the unrounded values.", "Between 0.5 and 5 eV, a small sphere of it in water absorbs with its most prominent peak at 3.08 eV, where its cross-section for each volume is 37 μm² per μm³ and ε is −1.2 + 6.7i for the polarisation that absorbs most. By 5 eV that cross-section has risen further, to 78. The sphere's plasmon needs ε₁ near −3.5 and a small ε₂.", "From 3.57 eV to 5.24 eV, ε₁ is negative for one polarisation and positive for another, and that is the widest of several such stretches. But to count as hyperbolic it has to be larger in size than ε₂ in both, and no such range is 0.05 eV wide. Within that stretch it comes nearest at 3.84 eV, where ε is −4.2 + 7.7i across c and 3.5 + 5.1i along c.", "The remaining notes are on the crystal's structure and ground state.", "The magnetic order is undecided, since no order with opposed spins was tried. DFT often gives a metal weak moments that the real one lacks, so this one's may not be real."]}, "run_times": {"this_property": ["r²SCAN+rVV10 single point with independent-particle optics (7 atoms, 432 k-points, 104 bands, k·p interpolation between the k-points, spin-polarised): 39 s on 16 vCPUs (AMD EPYC)."]}}